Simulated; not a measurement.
{"formula": "KAg5F8", "space_group": "P1", "property": "orbital make-up of the electronic states", "method": {"name": "r²SCAN, with Löwdin's projections of the states", "program": "our DFT code", "known_error": "In our tests on 61 crystals, our DFT code and VASP agreed within 0.05 eV on a centre and 1 point on a share nine times in ten, but another choice of orbitals often changes a share by 10 to 60% of itself, and typically moves a centre by 0.1 eV, or by 0.3 for an early metal's d and 0.7 for a metal's p."}, "notes": ["Our DFT code projects the states on free atoms' orbitals, made orthogonal by Löwdin's method, and our own script averages over energy, so counts and shares are approximate.", "A shell's centre is the mean energy of the middle 80% of its filled states, over all its element's atoms, and its marks are the means around their 10% and 90% points. Its count includes its share of the bonds, so a formally empty shell has one too.", "What a shell has below the lowest energy that is counted, as in the 2s bands of N, O and F, is left out, so its count can be short.", "Energies are from the valence-band top, and states are counted down to −12 eV, or −17 for K 3p. A shell may have gaps between its marks, so its centre is a mean and needn't be a level. Weight in a distant band can pull a mark far out, and the centre too.", "The shares of the highest filled and the lowest empty state are means over any states that are degenerate with them. Those within 0.3 eV can differ, since a flatter band nearby can outweigh that state.", "The rest of the states lies in shells that aren't named, such as most elements' outer s, or in no orbital, as between the atoms. Most metals' empty p shells aren't projected on, so their neighbours' counts and shares take in part of that weight.", "The remaining notes are on the crystal's structure and ground state.", "r²SCAN can choose the wrong magnetic order, or give one to a crystal that really has none."], "caution": "The crystal's structure or ground state is in some doubt; see the notes after the results.", "values": {"filled_shells": {"K 3p": {"electrons_per_atom": 6.0, "centre_eV": -12.17, "lower_mark_eV": -12.4, "upper_mark_eV": -12.0}, "Ag 4d": {"electrons_per_atom": 9.7, "centre_eV": -1.92, "lower_mark_eV": -4.7, "upper_mark_eV": -0.6}, "F 2p": {"electrons_per_atom": 5.7, "centre_eV": -3.97, "lower_mark_eV": -5.4, "upper_mark_eV": -1.5}}, "shares_within_0.3_eV_of_the_valence_band_top_percent": {"Ag 4d": 70, "F 2p": 29, "the rest": 1}, "shares_within_0.3_eV_of_the_conduction_band_bottom_percent": {"Ag 4d": 60, "F 2p": 38, "the rest": 2}, "shares_of_the_highest_filled_state_percent": {"Ag 4d": 69, "F 2p": 30, "the rest": 1}, "shares_of_the_lowest_empty_state_percent": {"Ag 4d": 61, "F 2p": 36, "the rest": 3}}, "structure": {"cell": {"a": 3.425, "b": 6.801, "c": 9.498, "alpha": 78, "beta": 79.03, "gamma": 86.04}, "sites": [["K", "1a", 0, 0, 0], ["Ag", "1a", 0.1117, 0.3543, 0.6743], ["Ag", "1a", 0.1083, 0.829, 0.6307], ["Ag", "1a", 0.4828, 0.5, 1.002], ["Ag", "1a", 0.72, 0.1847, 0.3735], ["Ag", "1a", 0.7791, 0.6716, 0.3315], ["F", "1a", 0.1353, 0.6945, 0.8659], ["F", "1a", 0.1614, 0.9478, 0.3637], ["F", "1a", 0.262, 0.4073, 0.3938], ["F", "1a", 0.4606, 0.7278, 0.1281], ["F", "1a", 0.5276, 0.2755, 0.8711], ["F", "1a", 0.6394, 0.6008, 0.5891], ["F", "1a", 0.6273, 0.0941, 0.6073], ["F", "1a", 0.8236, 0.2961, 0.1426]], "relaxed_in": "r²SCAN", "starting_structure": "a calculated one from the Alexandria database"}, "ground_state": {"method": "r²SCAN", "program": "our DFT code", "energy_above_hull_meV_per_atom": 28, "magnetic_order": "antiferromagnetic"}, "notes_on_the_results": {"notes": ["The highest energy at which K 3p holds most of the states is −11.96 eV, and the next band begins 5.60 eV above that.", "The remaining notes are on the crystal's structure and ground state.", "The crystal's relaxation moved far from the starting structure.", "Without a U, the gap in r²SCAN of a compound with moments on an open d shell can be several times too narrow."]}, "run_times": {"this_property": ["Our DFT code, r²SCAN single point with density of states (28 atoms, 100 k-points, 486-point k-mesh for the density of states, spin-polarised): 6.7 min on 16 vCPUs (AMD EPYC)."]}}